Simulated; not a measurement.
{"formula": "Pt2AgAu", "space_group": "P4mm", "property": "orbital make-up of the electronic states", "method": {"name": "r²SCAN, with Löwdin's projections of the states", "program": "our DFT code", "known_error": "In our tests on 61 crystals, our DFT code and VASP agreed within 0.05 eV on a centre and 1 point on a share nine times in ten, but another choice of orbitals often changes a share by 10 to 60% of itself, and typically moves a centre by 0.1 eV, or by 0.3 for an early metal's d and 0.7 for a metal's p."}, "notes": ["Our DFT code projects the states on free atoms' orbitals, made orthogonal by Löwdin's method, and our own script averages over energy, so counts and shares are approximate.", "A shell's centre is the mean energy of the middle 80% of its filled states, over all its element's atoms, and its marks are the means around their 10% and 90% points. Its count includes its share of the bonds, so a formally empty shell has one too.", "Energies are from the Fermi level, and states are counted down to −12 eV. A shell may have gaps between its marks, so its centre is a mean and needn't be a level. Weight in a distant band can pull a mark far out, and the centre too.", "Densities of states are of both spins, and are converged to about 5%, except beside narrow peaks and in dips. Those at the Fermi level are averaged over about 0.1 eV, so beside a steep edge they take in its tail.", "The rest of the states lies in shells that aren't named, such as most elements' outer s, or in no orbital, as between the atoms. Most metals' empty p shells aren't projected on, so their neighbours' counts and shares take in part of that weight.", "These states are calculated without spin–orbit coupling, which would split Au 5d and Pt 5d."], "caution": "The crystal's structure or ground state is in some doubt; see the notes after the results.", "structure": {"cell": {"a": 2.8, "c": 8.288}, "sites": [["Pt", "1a", 0, 0, 0], ["Pt", "1b", 0.5, 0.5, 0.2365], ["Ag", "1a", 0, 0, 0.4872], ["Au", "1b", 0.5, 0.5, 0.7475]], "relaxed_in": "r²SCAN", "starting_structure": "a calculated one from the Alexandria database"}, "values": {"filled_shells": {"Pt 5d": {"electrons_per_atom": 9.1, "centre_eV": -2.86, "lower_mark_eV": -5.6, "upper_mark_eV": -0.5}, "Ag 4d": {"electrons_per_atom": 9.8, "centre_eV": -4.38, "lower_mark_eV": -6.0, "upper_mark_eV": -2.5}, "Au 5d": {"electrons_per_atom": 9.7, "centre_eV": -4.22, "lower_mark_eV": -6.2, "upper_mark_eV": -1.9}}, "states_at_the_fermi_level_per_eV_per_atom": 0.78, "mean_states_per_eV_per_atom_in_ranges_from_the_fermi_level": {"−1.5 to 0 eV": 1.11, "−0.3 to 0 eV": 1.21, "0 to 0.3 eV": 0.48, "0 to 1.5 eV": 0.35}, "shares_at_the_fermi_level_percent": {"Pt 5d": 80, "Au 5d": 4, "Ag 4d": 3, "the rest": 13}, "states_at_the_fermi_level_per_eV_per_atom_of_its_element": {"Pt 5d": 1.24, "Ag 4d": 0.085, "Au 5d": 0.13}}, "ground_state": {"method": "r²SCAN", "program": "our DFT code", "energy_above_hull_meV_per_atom": 41, "magnetic_order": "none"}, "notes_on_the_results": {"notes": ["Within 1.5 eV of the Fermi level the density of states, per eV and atom and averaged over about 0.1 eV, is highest (1.30) at −0.15 eV. Within 1.5 eV of the Fermi level it is lowest (0.26) at +1.15 eV.", "The remaining notes are on the crystal's structure and ground state.", "Another structure of this formula, one from our own calculations in space group P2/m, lies 41 meV per atom below the crystal.", "Spin–orbit coupling takes the ground state's density of states at the Fermi level from 0.78 to 0.61 per eV per atom. So large a change may come from a sharp peak, and is then unreliable."]}, "run_times": {"this_property": ["Our DFT code, r²SCAN single point with density of states (4 atoms, 845 k-points, 4,232-point k-mesh for the density of states): 26 s on 4 vCPUs (AMD EPYC)."]}}